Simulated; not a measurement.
{"material": "amorphous Zr₆₆Ti₃₄ oxide", "nominal_atomic_percent": {"O": 66.67, "Ti": 11.33, "Zr": 22.0}, "how_its_cells_were_made": "The learned potential PET-MAD-S 1.6 cooled 6 melts of about 100 atoms (starting temperature 3600 to 4100 K) at 79 to 89 K/ps, with its pressure corrected to DFT's, to 45% of their starting temperature, and then to 300 K in a few ps. VASP, in r²SCAN+rVV10 without spin, then relaxed each glass's atoms and volume at 0 K. Springs kept the hot anions from pairing. So fast a quench leaves more disorder than a real glass has, and the composition may really crystallise or unmix.", "cells": 6, "density": {"method": "The volume that VASP's r²SCAN+rVV10 gave after the learned potential's quench.", "known_error": "It was 4% from the measured density (root mean square) in 45 oxide glasses and dense films.", "g_per_cm3": 4.95}, "thermal_conductivity": {"method": "Calculated by the harmonic theory of Allen and Feldman, in r²SCAN+rVV10 without spin, by our plane-wave PAW DFT code. That relaxed each cell's atoms again at its volume, to 0.003 eV/Å, and found its force constants by perturbation theory, at 500 eV and Γ. They were interpolated to 4×4×4 wavevectors, with the long-ranged forces of the Born charges. A mode's diffusivity sums its couplings to the others by the heat flux, and we gave that sum's delta function a Gaussian's standard deviation of 1.2 meV, which is four spacings of the lower half of the modes. The modes have Bose–Einstein statistics, and the structure is frozen at every temperature. Anharmonicity, the long free paths of sound waves, any electrons' heat and a film's interfaces are left out.", "known_error": "It usually reads low, and it failed its check on films. For about 55 bulk oxide glasses at room temperature, it gave a median 0.8 of the measured value, and 0.65 to 1.1 for eight in ten. About a quarter of those were measured as diffusivities, which we multiplied by our own heat capacities. For 19 oxide and nitride films the median was 0.8 too, but that range was 0.5 to 1.6, and it predicted the changes between one laboratory's films no better than assuming none. In–Zn and In–Ga–Zn oxides read 0.45 to 0.75, and no oxide of Hf or Zr could be checked. Other temperatures are nearly unchecked, and the cold values can be much lower still, as Si₃N₄'s was at 100 K.", "numerical_tests": "In tests on three to fourteen oxide cells each, other k-points, a higher cutoff or HSE06 moved the value at 300 K by under 2%. Twice the atoms moved Al₂O₃'s by 2%, and SiO₂'s by −1 ± 8%. VASP's force constants, with our own sum, agreed within 3% in two cells.", "at_300_k_w_per_m_k": 1.06, "its_standard_error_over_the_cells": 0.01, "by_cell_at_300_k_w_per_m_k": {"1": 1.09, "2": 1.03, "3": 1.08, "4": 1.08, "5": 1.0, "6": 1.06}, "thermal_diffusivity_at_300_k_mm2_per_s": 0.415, "by_temperature_w_per_m_k": {"100 K": 0.485, "150 K": 0.705, "200 K": 0.864, "250 K": 0.977, "300 K": 1.06, "400 K": 1.16, "500 K": 1.21, "600 K": 1.25}}, "minimum_thermal_conductivity": {"method": "Cahill and Pohl's formula, for comparison, with the speeds of sound from Voigt's averages of VASP's r²SCAN+rVV10 elastic constants. For those a learned potential proposed how the ions follow a strain.", "known_error": "For about 75 oxides and nitrides, the value at 300 K was a median 1.0 times the measured one, and 0.7 to 1.6 for eight in ten. Such cells' Young's moduli average about a fifth under the measured ones, so the speeds are probably a tenth low.", "longitudinal_and_transverse_speeds_km_per_s": [6.15, 3.2], "at_300_k_w_per_m_k": 1.1, "at_high_temperature_w_per_m_k": 1.3}, "thermodynamics": {"method": "Our harmonic sums over the same r²SCAN+rVV10 modes of our DFT code, at constant volume.", "known_error": "They weren't checked against measurements. They leave out anharmonicity, expansion, the glass transition and the configurational entropy.", "heat_capacity_j_per_g_k": {"100 K": 0.19, "150 K": 0.306, "200 K": 0.398, "250 K": 0.465, "300 K": 0.515, "400 K": 0.577, "500 K": 0.613, "600 K": 0.634}, "vibrational_entropy_at_300_k_j_per_k_and_mole_of_atoms": 18.0, "zero_point_energy_mev_per_atom": 70.8}, "vibrations": {"method": "Our sums over the same harmonic r²SCAN+rVV10 modes and Allen–Feldman diffusivities of our DFT code, with the cells pooled. A participation ratio is 1 where all atoms share a mode's energy equally.", "known_error": "They weren't checked against measurements. In four cells of various glasses, VASP's wavenumbers agreed within about 5 cm⁻¹ (root mean square). So small a cell describes the lowest band poorly, and overstates a localised mode's participation ratio.", "columns": ["per cent of the modes", "their mean diffusivity in mm²/s", "per cent of the conductivity at 300 K", "their mean participation ratio at Γ", "per cent of the infrared intensity at Γ, by the Born charges of every cell"], "by_wavenumber_per_cm": {"0 to 50": [0.9, 1.436, 4.1, 0.18, 0.1], "50 to 100": [4.6, 0.691, 10.2, 0.28, 0.9], "100 to 150": [8.0, 0.533, 13.3, 0.34, 1.7], "150 to 200": [8.9, 0.469, 12.7, 0.39, 3.6], "200 to 250": [8.9, 0.43, 11.2, 0.44, 6.5], "250 to 300": [8.8, 0.395, 9.7, 0.46, 10.0], "300 to 350": [8.8, 0.372, 8.7, 0.47, 12.0], "350 to 400": [8.2, 0.341, 6.9, 0.46, 12.9], "400 to 450": [7.8, 0.33, 5.9, 0.41, 12.7], "450 to 500": [7.5, 0.309, 5.0, 0.38, 11.4], "500 to 550": [6.5, 0.286, 3.6, 0.34, 7.8], "550 to 600": [5.5, 0.292, 2.9, 0.3, 6.6], "600 to 650": [4.0, 0.265, 1.7, 0.29, 4.4], "650 to 700": [2.8, 0.315, 1.3, 0.33, 2.8], "700 to 750": [3.2, 0.319, 1.3, 0.28, 2.3], "750 to 800": [2.7, 0.291, 0.9, 0.22, 1.5], "800 to 850": [1.9, 0.236, 0.4, 0.14, 1.4], "850 to 900": [1.0, 0.181, 0.2, 0.07, 1.2], "900 to 950": [0.1, 0.202, 0.0, 0.03, 0.2]}}, "dielectric_response": {"method": "Perturbation theory in r²SCAN+rVV10 by our DFT code, on a shifted 2×2×2 mesh, with the ions' part from the harmonic modes at Γ. One soft mode can dominate that part in a cell, so these are medians over every cell.", "known_error": "These weren't themselves checked against measurements. In 356 oxide cells both constants were a median 2% above those of a method in VASP, whose static constant erred by about 25% against measured oxides. That one was 1.6 to 1.8 times too high for five of nine films with much La or Zr, and only 0.4 to 0.6 of the four highest measured constants, those of Nb₂O₅, SrTa₂O₆, LaLuO₃ and a bismuth borate.", "electronic_dielectric_constant": 4.95, "static_dielectric_constant": 27.9, "mean_born_charges_e": {"O": -2.59, "Ti": 4.97, "Zr": 5.31}}, "run_times": ["r²SCAN+rVV10 relaxation, perturbation theory with a field and Allen–Feldman sums in our DFT code, 6 runs (99 to 102 atoms): 477 to 655 s each on 16 vCPUs (AMD EPYC)."]}